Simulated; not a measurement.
{"formula": "Ca4Ag3Ga", "space_group": "P4/mmm", "property": "optical response and colour of a metal", "method": {"name": "r²SCAN", "program": "dft", "known_error": "In our tests on 21 metals, its reflectance near 633 nm missed the measured one by 4 percentage points in the median, but by 19 to 28 in copper, TiN and AuAl₂, and in an earlier test by 38 in VN."}, "notes": ["The spectrum is that of independent particles, without local fields or spin–orbit coupling. The free electrons' damping isn't calculated, but taken as 0.1 eV. The transitions between bands are smeared by 0.1 eV, and their lifetimes, which would smooth peaks and dips, are left out.", "A reflectance is a flat surface's at normal incidence, and the colour is that of its mirror reflection in daylight. They and ε are means over polarisations. The film is free-standing and has that mean ε, and the sunlight is AM1.5G. The sphere is far smaller than the wavelength, and a value for a range is a mean over photon energy. The dip is the lowest clear local minimum from 390 to 750 nm, and its place is only rough.", "r²SCAN puts the filled d bands of Ag too high, so any transitions from them begin too low, in a true metal by some tenths of an eV.", "The lowest plasmon is taken as the first energy at which ε₁ rises through zero with an ε₂ under 2, or under 5 if that zero is sharp. The strongest peak of energy loss can lie far higher. Over 8 eV ε₁ often grazes zero, so the plasmon can be many eV wide, and another zero could have counted. Its energy hasn't been tested against measurement."], "values": {"unscreened_plasma_energy_of_free_electrons_eV": 5.46, "least_unscreened_plasma_energy_over_polarisations_eV": 4.71, "polarisation_of_plasmon_and_onset": "across c", "lowest_plasmon_eV": 10.48, "interband_onset_eV": null, "reflectance_percent": {"450 nm": 46, "550 nm": 59, "633 nm": 69, "650 nm": 69}, "permittivity_at_633_nm": {"ε1": -8.8, "ε2": 7.4}, "dip_in_reflectance": {"wavelength_nm": 440, "reflectance_percent": 45}, "interband_ε2": {"0.5 eV": 60, "0.75 eV": 30, "1 eV": 14, "1.25 eV": 7.7, "1.5 eV": 8.0, "2 eV": 6.6, "3 eV": 6.1, "5 eV": 3.5}, "plasmonic_quality_−ε1/ε2_at_633_nm": 1.2, "colour_CIELAB": {"L*": 82, "a*": 2, "b*": 13, "C*": 13}, "sunlight_absorbed_by_an_opaque_piece_percent": 29, "daylight_through_a_10_nm_film_percent": 50, "width_of_hyperbolic_range_eV": 0.0, "absorption_of_a_small_sphere_in_water_um2_per_um3": {"400 to 700 nm": 39, "700 to 1350 nm": 5.9}, "mean_interband_ε2_from_800_to_2500_nm": 20}, "structure": {"cell": {"a": 3.645, "c": 14.956}, "sites": [["Ca", "2g", 0, 0, 0.125], ["Ca", "2g", 0, 0, 0.3778], ["Ag", "1c", 0.5, 0.5, 0], ["Ag", "2h", 0.5, 0.5, 0.2517], ["Ga", "1d", 0.5, 0.5, 0.5]], "relaxed_in": "r²SCAN", "starting_structure": "a calculated one from the Alexandria database"}, "ground_state": {"method": "r²SCAN", "program": "dft", "energy_above_hull_meV_per_atom": 34, "magnetic_order": "none"}, "notes_on_the_results": {"notes": ["The free electrons' plasma energy is 5.46 eV (5.8 across c and 4.7 along c). The plasmon is given for light polarised across c, where the crystal conducts best. That polarisation's ε₁ first rises through zero at 4.18 eV, but with an ε₂ of 3.2 that is too damped to count as a plasmon. With such a loss a zero counts only if its width is under a fifth of its energy, and this one's width is 2.02 eV. The lowest zero that is sharp, or has little loss, is the plasmon at 10.48 eV.", "Up to 8 eV, the mean ε₂ of the transitions between bands has a local peak of 4.4 at 4.6 eV. For light polarised across c, the ε₂ of the transitions between bands is already over 1 at 0.3 eV, the lowest energy that is looked at, so no onset is given. A clear window, in which it stays under 1 just above the plasmon, is looked for only where the plasmon lies under 5 eV.", "Between 0.5 and 5 eV, a small sphere of it in water absorbs with its most prominent peak at 3.64 eV, where its cross-section for each volume is 103 μm² per μm³ and ε is −2.0 + 2.9i for the polarisation that absorbs most. The sphere's plasmon needs ε₁ near −3.5 and a small ε₂.", "From 4.79 eV to 5.31 eV, ε₁ is negative for one polarisation and positive for another, and that is the widest of several such stretches. But to count as hyperbolic it has to be larger in size than ε₂ in both, and no such range is 0.05 eV wide. Within that stretch it comes nearest at 5.08 eV, where ε is −0.99 + 3.5i across c and 0.86 + 3.5i along c.", "The remaining notes are on the crystal's structure and ground state.", "Another structure of this formula, one from Alexandria in space group Pmm2, lies 11 meV per atom below the crystal."]}, "run_times": {"this_property": ["r²SCAN single point with independent-particle optics (8 atoms, 288 k-points, 134 bands, k·p interpolation between the k-points): 2.0 min on 4 vCPUs (Intel Xeon)."]}}